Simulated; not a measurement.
{"formula": "Hf3GeO8", "space_group": "P-43m", "property": "point defect", "of": {"defect": "Ge on Hf's site"}, "method": {"name": "HSE06 supercell at one k-point, with the atoms held where r²SCAN left them after a search in PBEsol, and corrected for its size", "program": "VASP 6.6.1, with our DFT code for the band gap and the permittivities, and pydefect 0.10.1 for the correction", "known_error": "This sort of defect wasn't checked systematically, but donors' levels deeper than 0.1 eV were 0.3 eV from measured ones on average, and anion vacancies' 0.5 eV; it binds localised holes less deeply than our study in r²SCAN, by up to 2 eV in the widest gaps."}, "notes": ["An electron that might trap itself beside it wasn't sought. This Ge has no valence electron left to give once the defect's charge is 0, so at +2 the further holes are on the host's atoms. Only the nearest neighbours are listed, so longer bonds may be left out.", "The remaining notes are on the crystal's structure and ground state.", "The gap in r²SCAN is typically 20 to 30% too narrow, by our tests."], "caution": "Some of these results are doubtful; see the notes after them.", "structure": {"cell": {"a": 5.036}, "sites": [["Hf", "3c", 0, 0.5, 0.5], ["Ge", "1a", 0, 0, 0], ["O", "4e", 0.2043, 0.2043, 0.2043], ["O", "4e", 0.6997, 0.6997, 0.6997]], "relaxed_in": "r²SCAN", "starting_structure": "a calculated one from the Alexandria database"}, "values": {"host_band_gap_eV": 6.1, "stable_charges": [2, 0, -2], "transition_levels": [{"charges": "+2/0", "above_valence_band_eV": 0.79, "below_conduction_band_eV": 5.31}, {"charges": "0/-2", "above_valence_band_eV": 3.92, "below_conduction_band_eV": 2.18}]}, "ground_state": {"method": "r²SCAN", "program": "our DFT code", "energy_above_hull_meV_per_atom": 13, "magnetic_order": "none"}, "notes_on_the_results": {"notes": ["Charges from +2 to −2 were calculated, in a supercell of 96 atoms whose images lie 10.1 Å apart. There, at one mean-value k-point, away from Γ, VASP relaxed 17 defect structures with PBEsol, and then, with r²SCAN, the best at each charge that the defect held. A relaxation stops, often at its first step in the second functional, once it is predicted to gain under 4 meV more in the first or 8 meV in the second, and that gain is counted. One that runs out of steps may have up to 50 meV left. The size correction (after Kumagai and Oba) uses a static permittivity of 19.7.", "VASP then ran HSE06 on five of the defect's structures and on the perfect cell, with the atoms held. Those are the states that were stable in r²SCAN or might become so, and the hybrid hasn't tested any other charge. The valence-band top is the perfect cell's highest level, moved by r²SCAN's step from its k-point to the true top, and the gap of 6.1 eV is HSE06's by our DFT code. These values leave out spin–orbit coupling, which hardly changes the ground state's gap.", "As the Fermi level rises through the gap, the defect's charge goes from +2 to 0, then −2. (+2/0) lies 0.79 eV above the valence-band top and 5.31 eV below the conduction-band bottom. It takes more than one electron at once (negative U), and there the charge +1 lies 0.14 eV higher. (0/−2) lies 3.92 eV above the valence-band top and 2.18 eV below the conduction-band bottom. It takes more than one electron at once (negative U), and there the charge −1 lies 0.53 eV higher.", "Counting from the valence-band top, the study from r²SCAN's energies, in the same gap, has (+2/+1) unsettled at 0.43 eV; (+1/0) at 0.92 eV; (0/−2) at 3.92 eV. That study's energy at a charge of +1 isn't plain r²SCAN's, whose self-interaction tends to spread a carrier. The trapped hole's energy is taken from its orbital, as calculated in the same structure without that carrier.", "At a charge of 0, it has 6 O at 1.85 to 2.53 Å, where Hf had 8 O at 2.08 to 2.34 Å (of which 2 O are now 2.62 Å away). At a charge of −2, it has 8 O at 2.15 to 2.53 Å, where Hf had 8 O at 2.08 to 2.34 Å. At a charge of +2, it has 6 O at 1.77 to 2.11 Å, where Hf had 8 O at 2.08 to 2.34 Å (of which 2 O are now 2.96 Å away), and lies 0.5 Å off the site, and two O have formed a bond of 1.55 Å.", "At a charge of +2, HSE06 leaves a force of 1.0 eV/Å, net of any in the perfect cell, on an atom, so that state might gain up to some tenths of an eV by relaxing. With self-interaction taken out, the study in r²SCAN traps a hole 0.92 eV from the valence-band top, at a charge of +1. Methods can differ by half an eV or more on such a carrier, even on one structure.", "In the study in r²SCAN, the last hole at a charge of +2 is bound hardly more deeply, if at all, than one that traps itself in the perfect crystal, which gains 0.71 eV with its self-interaction avoided. So it may belong or pass to the host, and that charge may not be stable. HSE06 often makes so wide a gap too narrow, by a few tenths of an eV or, in the widest, by over 2 eV, so levels may lie further from one edge or both than is given, and one just inside the true gap may be missed.", "Another form of this crystal is 1 meV per atom lower, so this one may be unstable to a distortion that this supercell can't hold."]}, "run_times": {"this_property": ["Our DFT code, r²SCAN single point (12 atoms, 5×5×5 k-mesh): 7 s on 4 vCPUs (AMD EPYC).", "Our DFT code, HSE06 single point with band energies (12 atoms, 54 k-points, bands at 1 k-point): 20 s on 16 vCPUs (AMD EPYC).", "Our DFT code, r²SCAN single point with band energies (12 atoms, 128 k-points, bands at 4 k-points): 7 s on 4 vCPUs (AMD EPYC).", "Our DFT code, r²SCAN DFPT Γ-point phonons, permittivity and Born charges with their ground state (12 atoms, 5×5×5 k-mesh, further k-points of its own for the field's response): 22 s on 16 vCPUs (AMD EPYC).", "pydefect, finite-size charge corrections, 27 runs: 2 to 7 s each on 4 vCPUs, summing to 99 s.", "Its runs, timed or not, include those on the perfect crystal, and the semilocal search for the defect's structures."]}}